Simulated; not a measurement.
{"formula": "Ba2AgGa", "space_group": "P4/mmm", "property": "plasma frequency and Fermi velocity", "method": {"name": "r²SCAN", "program": "The DFT code and BoltzTraP2 26.3.1", "known_error": "In our tests on 28 metals, its plasma frequencies missed the measured ones by 13% in the median and were mostly too high, most of all in the magnets Fe and FeSn, at 1.7 and 2.6 times the measured."}, "notes": ["BoltzTraP2 interpolated the bands from 165 irreducible k-points. The sums over the Fermi surface are at 300 K, without spin–orbit coupling. The plasma frequency is Drude's, unscreened. All electrons are taken to have one mean free path λ, which isn't calculated. Correlations that make electrons heavier are left out."], "structure": {"cell": {"a": 5.847, "c": 3.97}, "sites": [["Ba", "2e", 0, 0.5, 0.5], ["Ag", "1a", 0, 0, 0], ["Ga", "1c", 0.5, 0.5, 0]], "relaxed_in": "r²SCAN", "starting_structure": "a calculated one from the Alexandria database"}, "values": {"plasma_frequency_eV": 3.61, "rms_fermi_velocity_1e5_m_per_s": 5.7, "resistivity_times_mean_free_path_1e-16_ohm_m2": 22.7, "lowest_plasma_frequency_eV": 3.5, "highest_plasma_frequency_eV": 3.82, "resistivity_times_mean_free_path_along_best_axis_1e-16_ohm_m2": 20.5, "resistivity_times_mean_free_path_along_worst_axis_1e-16_ohm_m2": 24.1}, "ground_state": {"method": "r²SCAN", "program": "dft", "energy_above_hull_meV_per_atom": 77, "magnetic_order": "none"}, "notes_on_the_results": {"notes": ["The plasma frequency is 3.50 eV in the ab plane and 3.82 along c, with a root mean square of 3.61. On their own k-mesh, these sums have 0.52 states per eV and atom at the Fermi level.", "The resistivity times λ is 24.1 × 10⁻¹⁶ Ω m² in the ab plane and 20.5 along c, with a harmonic mean of 22.7."]}, "run_times": {"this_property": ["r²SCAN single point with band energies, 3 runs (4 atoms, 320 k-points): from 13 s (bands at 69 k-points) to 25 s (bands at 320 k-points) on 4 vCPUs (Intel Xeon), summing to 61 s.", "BoltzTraP2, band interpolation and Boltzmann transport, 2 runs (4 atoms, 4 bands): 5 s (69 irreducible k-points) and 6 s (165 irreducible k-points) on 4 vCPUs (AMD EPYC).", "Together these used 4.8 vCPU-minutes."]}}